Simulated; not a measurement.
{"formula": "Zn4Be3Si3O12S", "space_group": "P-43n", "property": "Raman spectrum", "method": {"name": "harmonic modes at Γ, from force constants, Born charges and Raman tensors by perturbation theory in r²SCAN, with Placzek's formula for a powder's areas at 532 nm and 300 K, off resonance", "program": "The DFT code, with our own scripts for the modes, their symmetries and their areas", "known_error": "In our tests on 40 insulators, half of 110 measured Raman lines were met within 1.4%, and nine in ten within 7%; the line of largest area was the one that is measured strongest in 8 of 10 crystals (whose spectra we took from memory), and no efficiency was set against a measured one."}, "notes": ["Strongest means of largest area. Widths aren't calculated, and a narrow line may stand taller.", "Only a few kinds of bond are examined in naming a mode's motion, so it may also stretch others.", "Stability away from Γ wasn't calculated.", "The remaining notes are on the crystal's structure and ground state.", "The gap in r²SCAN is typically 20 to 30% too narrow, by our tests."], "structure": {"cell": {"a": 8.102}, "sites": [["Zn", "8e", 0.1657, 0.1657, 0.1657], ["Be", "6c", 0.25, 0.5, 0], ["Si", "6d", 0.25, 0, 0.5], ["O", "24i", 0.0941, 0.3622, 0.6378], ["S", "2a", 0, 0, 0]], "relaxed_in": "r²SCAN", "starting_structure": "a calculated one from the Materials Project"}, "values": {"lines_allowed_by_symmetry": 32, "strongest_line_cm-1": 887, "strongest_line_percent_of_area": 40, "strongest_line_efficiency_1e-9_per_cm_per_sr": 21, "total_efficiency_1e-9_per_cm_per_sr": 54, "lines": [{"frequency_cm-1": 132, "symmetry": "T2", "area_percent_of_strongest": 1, "kinetic_energy_and_motion": "Zn 73%"}, {"frequency_cm-1": 140, "symmetry": "T2", "area_percent_of_strongest": 4, "kinetic_energy_and_motion": "Zn 69%, O 17%"}, {"frequency_cm-1": 169, "symmetry": "T2", "area_percent_of_strongest": 4, "kinetic_energy_and_motion": "O 49%, Zn 34%"}, {"frequency_cm-1": 171, "symmetry": "E", "area_percent_of_strongest": 14, "kinetic_energy_and_motion": "Zn 85%"}, {"frequency_cm-1": 177, "symmetry": "E", "area_percent_of_strongest": 13, "kinetic_energy_and_motion": "Zn 80%, O 15%"}, {"frequency_cm-1": 177, "symmetry": "T2", "area_percent_of_strongest": 40, "kinetic_energy_and_motion": "O 62%, Zn 26%"}, {"frequency_cm-1": 196, "symmetry": "A1", "area_percent_of_strongest": 3, "kinetic_energy_and_motion": "Zn 92%"}, {"frequency_cm-1": 240, "symmetry": "E", "area_percent_of_strongest": 2, "kinetic_energy_and_motion": "O 55%, Zn 26%, Si 17%"}, {"frequency_cm-1": 247, "symmetry": "T2", "area_percent_of_strongest": 10, "kinetic_energy_and_motion": "O 74%"}, {"frequency_cm-1": 303, "symmetry": "T2", "area_percent_of_strongest": "<1", "kinetic_energy_and_motion": "S 80%"}, {"frequency_cm-1": 310, "symmetry": "E", "area_percent_of_strongest": 9, "kinetic_energy_and_motion": "O 89%"}, {"frequency_cm-1": 327, "symmetry": "A1", "area_percent_of_strongest": 7, "kinetic_energy_and_motion": "O 95%"}, {"frequency_cm-1": 332, "symmetry": "T2", "area_percent_of_strongest": "<1", "kinetic_energy_and_motion": "O 45%, Si 32%"}, {"frequency_cm-1": 373, "symmetry": "T2", "area_percent_of_strongest": "<1", "kinetic_energy_and_motion": "O 73%, Si 15%"}, {"frequency_cm-1": 414, "symmetry": "T2", "area_percent_of_strongest": "<1", "kinetic_energy_and_motion": "O 66%, Si 26%"}, {"frequency_cm-1": 446, "symmetry": "E", "area_percent_of_strongest": "<1", "kinetic_energy_and_motion": "O 70%, Si 22%"}, {"frequency_cm-1": 531, "symmetry": "T2", "area_percent_of_strongest": "<1", "kinetic_energy_and_motion": "O 65%, Be 19%"}, {"frequency_cm-1": 540, "symmetry": "T2", "area_percent_of_strongest": "<1", "kinetic_energy_and_motion": "O 70%, Be 16%"}, {"frequency_cm-1": 558, "symmetry": "E", "area_percent_of_strongest": "<1", "kinetic_energy_and_motion": "O 92%"}, {"frequency_cm-1": 576, "symmetry": "T2", "area_percent_of_strongest": 6, "kinetic_energy_and_motion": "O 70%, Si 16%"}, {"frequency_cm-1": 621, "symmetry": "A1", "area_percent_of_strongest": 13, "kinetic_energy_and_motion": "O 97%"}, {"frequency_cm-1": 639, "symmetry": "E", "area_percent_of_strongest": 2, "kinetic_energy_and_motion": "O 93%"}, {"frequency_cm-1": 707, "symmetry": "E", "area_percent_of_strongest": "<1", "kinetic_energy_and_motion": "Be 58%, O 37%; stretches Be–O"}, {"frequency_cm-1": 731, "symmetry": "T2", "area_percent_of_strongest": "<1", "kinetic_energy_and_motion": "Be 77%, O 18%; stretches Be–O"}, {"frequency_cm-1": 768, "symmetry": "T2", "area_percent_of_strongest": "<1", "kinetic_energy_and_motion": "Be 69%, O 26%; stretches Be–O"}, {"frequency_cm-1": 787, "symmetry": "T2", "area_percent_of_strongest": 2, "kinetic_energy_and_motion": "Be 64%, O 31%; stretches Be–O"}, {"frequency_cm-1": 887, "symmetry": "A1", "area_percent_of_strongest": 100, "kinetic_energy_and_motion": "O 100%; stretches Si–O"}, {"frequency_cm-1": 916, "symmetry": "T2", "area_percent_of_strongest": 7, "kinetic_energy_and_motion": "O 64%, Si 35%; stretches Si–O"}, {"frequency_cm-1": 930, "symmetry": "T2", "area_percent_of_strongest": 2, "kinetic_energy_and_motion": "O 60%, Si 39%; stretches Si–O"}, {"frequency_cm-1": 936, "symmetry": "E", "area_percent_of_strongest": 1, "kinetic_energy_and_motion": "O 77%, Be 20%; stretches Si–O and Be–O"}, {"frequency_cm-1": 952, "symmetry": "T2", "area_percent_of_strongest": 6, "kinetic_energy_and_motion": "O 58%, Si 40%; stretches Si–O"}, {"frequency_cm-1": 979, "symmetry": "E", "area_percent_of_strongest": "<1", "kinetic_energy_and_motion": "O 63%, Si 35%; stretches Si–O"}], "optical_modes_by_where_symmetry_allows_them": {"Raman": "4A1 + 10E", "Raman and infrared": "18T2", "neither Raman nor infrared": "6A2 + 17T1"}, "mean_electronic_permittivity": 3.07}, "ground_state": {"method": "r²SCAN", "program": "dft", "energy_above_hull_meV_per_atom": 0, "magnetic_order": "none"}, "notes_on_the_results": {"notes": ["In the vibration at 887 cm⁻¹, with the largest move of an atom taken as 0.1 Å, the first-order changes of length include +0.06 Å for Be–O (1.63 Å long), −0.10 Å for Si–O (1.63 Å long) and +0.04 Å for Zn–O (1.97 Å long).", "Polar modes are given at their transverse frequencies, with only the Raman area that is scattered within about 15 cm⁻¹ of those. Their longitudinal and oblique waves scatter at other frequencies, up to 1034 cm⁻¹, and are left out of the lines, the total and the shares."]}, "run_times": {"this_property": ["r²SCAN DFPT Γ-point phonons, permittivity and Born charges with their ground state (46 atoms, 3×3×3 k-mesh, further k-points of its own for the field's response): 85 s on 16 vCPUs (AMD EPYC).", "r²SCAN DFPT Raman tensors and χ⁽²⁾ with their ground state (46 atoms, 2×2×2 k-mesh, 3×3×3 k-mesh for the density and further k-points of its own for the field's response): 3.8 min on 16 vCPUs (Intel Xeon).", "Together these used 84 vCPU-minutes."]}}